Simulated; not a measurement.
{"formula": "La2CuAlSe5", "space_group": "Cmc2_1", "property": "electric field gradients and quadrupole couplings", "method": {"name": "r²SCAN", "program": "dft", "known_error": "In our tests on 74 crystals, 83 quadrupole couplings of various elements lay typically 10% from the measured ones, and within 25% four times in five, though small ones can be far off."}, "notes": ["The gradients are for atoms at rest. Vzz is the tensor's principal value of largest size. A coupling is the size of eQVzz/h, for the isotope's tabulated quadrupole moment Q (Stone, IAEA, INDC(NDS)-0833, 2021). A site's number counts its element's sites in the structure's order.", "The remaining notes are on the crystal's structure and ground state.", "r²SCAN puts Cu's and Ag's filled d levels too high, so such a compound's gap is typically 0.6 to 1.1 eV too narrow, and can close."], "caution": "Some of these results are doubtful; see the notes after them.", "values": {"sites": {"La1": {"Vzz_1e21_V_per_m2": -6.32, "asymmetry": 0.9, "isotope": "139La", "quadrupole_coupling_size_MHz": 31.5, "highest_NQR_line_MHz": 6.16}, "La2": {"Vzz_1e21_V_per_m2": 4.38, "asymmetry": 0.86, "isotope": "139La", "quadrupole_coupling_size_MHz": 21.8, "highest_NQR_line_MHz": 4.3}, "Cu": {"Vzz_1e21_V_per_m2": 3.75, "asymmetry": 0.03, "Vzz_axis": "at 88° to its shortest bond (to Se)", "isotope": "63Cu", "quadrupole_coupling_size_MHz": 20.0, "highest_NQR_line_MHz": 9.99}, "Al": {"Vzz_1e21_V_per_m2": -0.32, "asymmetry": 0.26, "isotope": "27Al", "quadrupole_coupling_size_MHz": 1.13, "highest_NQR_line_MHz": 0.335}, "Se1": {"Vzz_1e21_V_per_m2": -15.8, "asymmetry": 0.55}, "Se2": {"Vzz_1e21_V_per_m2": 16.9, "asymmetry": 0.11}, "Se3": {"Vzz_1e21_V_per_m2": -7.08, "asymmetry": 0.71}, "Se4": {"Vzz_1e21_V_per_m2": 7.5, "asymmetry": 0.64}, "Se5": {"Vzz_1e21_V_per_m2": 4.98, "asymmetry": 0.58}}}, "structure": {"cell": {"a": 4.162, "b": 18.023, "c": 11.645}, "sites": [["La", "4a", 0, 0.1131, 0], ["La", "4a", 0, 0.1199, 0.3792], ["Cu", "4a", 0, 0.2519, 0.5667], ["Al", "4a", 0, 0.4049, 0.2119], ["Se", "4a", 0, 0.0419, 0.6315], ["Se", "4a", 0, 0.3035, 0.3511], ["Se", "4a", 0, 0.311, 0.0443], ["Se", "4a", 0, 0.3575, 0.686], ["Se", "4a", 0, 0.4917, 0.3885]], "relaxed_in": "r²SCAN", "starting_structure": "a calculated one from the Alexandria database"}, "ground_state": {"method": "r²SCAN", "program": "dft", "energy_above_hull_meV_per_atom": 29, "magnetic_order": "none"}, "notes_on_the_results": {"notes": ["Among the atoms of Cu, Vzz lies along 2 different directions.", "By Löwdin's projections, Cu's d orbitals hold 9.78 electrons, and dxy + dx²−y² − (dxz + dyz)/2 − dz² is −0.07, with z along the axis of Vzz. These counts move charge from anions to cations, so they compare only between sites with like neighbours, and to about 0.03 electron. A positive imbalance makes Vzz more positive, but uneven p orbitals, which aren't counted, often outweigh it.", "Where the asymmetry is near 1, Vzz's sign and axis say little."]}, "run_times": {"this_property": ["r²SCAN single point with electric field gradients (18 atoms, 80 k-points): 51 s on 4 vCPUs (AMD EPYC).", "r²SCAN single point (18 atoms, 80 k-points): 87 s on 4 vCPUs (AMD EPYC).", "Together these used 9.2 vCPU-minutes."]}}